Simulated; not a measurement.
{"material": "amorphous SiO₂/largely crystalline HfO₂ with an oxide layer of 75% Ac and 25% Sr", "family": "dipole layers between amorphous silica and largely crystalline hafnia", "design": {"dopant": "Ac", "codopant": "Sr", "share": 25}, "added_cations_1e14_per_cm2": {"Ac": 5.44, "Sr": 1.81}, "method": "Learned potentials made this structure. NEP89 quenched the two films, and PET-MAD relaxed them, and then, with every mass set to 25 u, melted the middle of the stack at 5000 K, held it at 3200 K for 4.5 ps, cooled it to 1400 K in 9 ps and then to 100 K, and relaxed it. r²SCAN at 500 eV (PAW, Γ point, dipole correction) then relaxed it for up to 12 steps, towards 0.12 eV/Å. Atoms tagged 0 stayed where the potentials put them, and those tagged 2 moved as one body. The undoped stacks' and crystalline oxides' values were calculated beforehand in the DFT code, with the same PAW files. A threshold shift is the vacuum step of a blank, which is the same stack with a layer of HfO₂, less this stack's.", "check_against_measurements": "This method missed its check: for six elements, differences between mean shifts were 0.32 V off, where 0.25 was allowed and predicting no change gives 0.44. That supports a large change's direction, and not its size. The other quantities are unchecked. No measured shift was compared for Ac. Measured with Sr alone, in other stacks: the most negative of five caps of unknown dose (Kirsch et al., Applied Physics Letters, 2008), whose shifts were 0.25 to 0.6 V in size (Sivasubramani et al., VLSI Symposium 2007).", "limits": "There is no silicon channel, gate metal or fixed charge, and the layer was put at the interface by hand. The potentials have no explicit long-range electrostatics. PET-MAD's energies favour large dipoles more than r²SCAN's do, so it probably exaggerates differences between layers. The slab's free faces can set its gap. The melt's height is fixed by an assumed volume for each oxide, which the added thickness mostly repeats.", "note": "This is one small glass. Its step scatters from glass to glass by 0.6 to 1.2 V, depending on the layer, so only the mean of many is a prediction. A state's shares are as the DFT code divides it among the atoms, and another division would give other shares.", "zero_of_the_shifts": "The blank only adds HfO₂ to HfO₂, which should shift nothing, yet its vacuum step lies 0.26 ± 0.05 V from that of the stack with no layer, for an unknown cause. So the zero of these shifts is unsure by about that much, and those from the blank were mostly more negative than the measured ones.", "threshold_shift_of_all_cells_V": {"mean": -0.721, "standard_error": 0.079, "cells": 128, "mean_from_the_stack_with_no_layer": -0.456}, "r2SCAN": {"vacuum_step_hafnia_less_silica_eV": -0.243, "slab_gap_eV": 4.076, "highest_filled_state_shares": {"O": 0.95, "Si": 0.0, "Hf": 0.05, "Ac": 0.0, "Sr": 0.0}, "lowest_empty_state_shares": {"O": 0.67, "Si": 0.13, "Hf": 0.05, "Ac": 0.13, "Sr": 0.03}, "threshold_shift_V": -1.401, "largest_force_left_eV_per_angstrom": 0.069, "dopants": {"Ac": {"effective_coordination_number": 5.33, "oxygen_bond_angstrom": 2.518, "share_of_its_oxygens_on_Si": 0.48, "share_of_its_oxygens_on_Hf": 0.56}, "Sr": {"effective_coordination_number": 5.16, "oxygen_bond_angstrom": 2.537, "share_of_its_oxygens_on_Si": 0.92, "share_of_its_oxygens_on_Hf": 0.08}}, "Si_O_Si_bridges": 41, "oxygens_on_one_Si": 14, "O_O_bonds": 0}, "structure_from_the_learned_potentials": {"cell_angstrom": [10.5, 10.5, 30.0], "elements": "O O O O O O Si Si Si O O O Si O Si Si Si Si O O O O O Si O O O Si O O Si O O O Si O O O Si O O Si O O O O O Si Si O Si O O O O O Si O O Si O Si O Si Si Si O O Si O O O O Hf Hf O Hf Hf O O Hf O O O Hf O O O O O O O Hf O Hf O O O O O Hf Hf O O O Hf Hf Hf O Hf O Hf O O O Hf O Hf O O O O O Hf O O O O O Hf O O Hf O Hf O O O Hf O O Hf Hf O Ac Ac Sr O Ac Ac O Sr O O O O O O Ac O O Ac O", "tags": "1100110000001101000110000111010110110110110000010000101110000101010101111222211212222121212221212122212221121111211212122121111222121111111122121111111111111111111", "positions_angstrom": [[4.124, 4.544, 15.378], [5.483, 5.528, 13.525], [2.245, 6.961, 6.192], [9.739, 0.756, 5.405], [7.733, 4.648, 12.377], [6.518, 9.599, 10.642], [4.377, 3.445, 6.973], [8.325, 4.834, 6.753], [2.793, 5.748, 7.12], [3.972, 4.904, 6.341], [1.731, 2.239, 9.043], [9.006, 8.667, 5.733], [6.055, 10.319, 14.135], [1.19, 8.733, 12.459], [6.05, 4.673, 8.981], [8.682, 1.046, 12.654], [5.438, 9.182, 6.809], [8.047, 7.608, 6.53], [8.058, 1.578, 7.176], [3.211, 2.734, 11.187], [2.851, 5.803, 10.833], [2.16, 9.079, 7.942], [0.265, 2.458, 6.981], [9.608, 6.411, 8.764], [4.755, 3.789, 8.533], [7.056, 3.926, 9.997], [5.212, 9.334, 12.974], [0.568, 9.882, 11.519], [3.973, 8.956, 6.134], [0.348, 4.177, 13.954], [6.451, 1.424, 7.053], [8.306, 2.103, 11.476], [7.662, 6.959, 13.622], [10.213, 9.863, 7.612], [0.537, 2.706, 13.287], [0.675, 3.016, 11.631], [1.187, 9.284, 5.534], [5.512, 5.995, 9.778], [7.15, 5.423, 13.705], [9.506, 5.06, 7.866], [9.484, 6.212, 10.352], [4.163, 5.939, 14.47], [5.422, 9.258, 8.452], [1.712, 4.614, 7.592], [3.032, 2.526, 6.859], [6.487, 8.022, 6.403], [5.645, 2.652, 6.341], [3.93, 6.547, 9.956], [9.346, 2.083, 6.315], [3.34, 6.514, 8.432], [2.411, 8.58, 6.406], [6.914, 4.845, 7.6], [9.622, 1.9, 13.696], [8.411, 7.38, 8.139], [0.287, 9.311, 10.05], [1.568, 0.636, 11.247], [1.829, 2.174, 10.697], [0.404, 7.352, 8.535], [8.251, 6.157, 5.816], [1.647, 2.975, 7.614], [6.047, 0.08, 6.25], [5.026, 9.293, 11.374], [5.942, 1.275, 8.586], [7.225, 3.326, 11.498], [10.173, 9.781, 5.991], [5.621, 10.478, 9.474], [8.738, 3.546, 5.832], [4.37, 0.064, 10.553], [0.667, 8.96, 8.556], [5.922, 2.749, 12.144], [4.363, 7.915, 10.847], [6.48, 9.534, 15.478], [3.774, 4.26, 18.927], [2.07, 4.584, 23.063], [9.067, 4.578, 23.069], [0.318, 0.442, 22.771], [0.324, 7.167, 24.164], [7.25, 8.719, 20.471], [4.297, 9.234, 18.467], [7.322, 5.693, 22.784], [9.023, 0.583, 19.234], [7.322, 0.444, 22.778], [5.573, 6.024, 24.595], [0.303, 3.164, 22.58], [3.82, 1.914, 24.164], [3.63, 6.484, 20.239], [2.068, 0.774, 24.581], [1.777, 1.813, 13.807], [5.567, 3.212, 24.548], [9.131, 9.667, 20.922], [2.079, 8.467, 24.527], [3.838, 8.416, 22.576], [0.315, 1.916, 24.163], [9.088, 4.357, 20.858], [3.828, 7.17, 24.163], [3.879, 2.031, 17.321], [9.074, 8.465, 24.541], [2.525, 9.29, 16.294], [2.074, 6.028, 24.587], [2.062, 3.214, 24.53], [5.574, 9.829, 23.06], [0.406, 8.59, 20.307], [9.07, 0.769, 24.589], [3.823, 0.444, 22.769], [5.578, 8.466, 24.539], [7.268, 3.045, 20.328], [3.903, 8.502, 20.389], [5.573, 4.578, 23.072], [0.312, 6.609, 20.172], [3.804, 2.919, 20.515], [4.379, 7.279, 15.331], [5.397, 5.677, 19.425], [5.565, 0.769, 24.587], [5.543, 4.291, 20.981], [2.836, 5.946, 13.598], [7.318, 1.916, 24.171], [5.866, 7.307, 20.383], [9.069, 9.828, 23.062], [0.352, 4.435, 18.823], [9.077, 6.022, 24.593], [3.828, 3.165, 22.583], [2.472, 5.874, 17.324], [3.826, 5.691, 22.779], [3.157, 3.868, 16.968], [2.146, 1.885, 20.064], [7.673, 2.013, 18.505], [9.095, 5.914, 17.215], [9.061, 3.212, 24.547], [7.316, 3.162, 22.586], [2.072, 9.833, 23.056], [5.487, 9.729, 20.955], [0.32, 5.69, 22.778], [1.962, 5.798, 19.34], [0.019, 9.753, 18.727], [0.324, 3.007, 20.346], [9.018, 1.87, 20.752], [7.229, 4.728, 19.072], [2.129, 9.487, 20.923], [3.418, 7.796, 17.21], [1.999, 4.334, 20.92], [0.318, 8.415, 22.578], [7.326, 7.169, 24.17], [9.134, 5.672, 19.237], [7.328, 8.414, 22.581], [1.872, 0.649, 17.87], [4.009, 2.941, 13.316], [2.728, 9.871, 14.035], [8.486, 7.449, 19.587], [5.775, 0.668, 17.694], [7.168, 7.211, 16.241], [9.597, 10.347, 12.07], [7.489, 7.216, 11.128], [2.111, 7.909, 18.903], [7.45, 9.814, 18.759], [4.889, 0.883, 14.459], [5.465, 1.95, 19.984], [7.553, 4.829, 15.14], [5.307, 6.671, 17.674], [9.772, 3.848, 16.279], [10.411, 1.896, 18.551], [7.392, 0.407, 13.395], [0.998, 6.044, 12.148], [1.488, 3.027, 16.541]]}, "structure_after_r2SCAN": {"cell_angstrom": [10.5, 10.5, 30.0], "elements": "O O O O O O Si Si Si O O O Si O Si Si Si Si O O O O O Si O O O Si O O Si O O O Si O O O Si O O Si O O O O O Si Si O Si O O O O O Si O O Si O Si O Si Si Si O O Si O O O O Hf Hf O Hf Hf O O Hf O O O Hf O O O O O O O Hf O Hf O O O O O Hf Hf O O O Hf Hf Hf O Hf O Hf O O O Hf O Hf O O O O O Hf O O O O O Hf O O Hf O Hf O O O Hf O O Hf Hf O Ac Ac Sr O Ac Ac O Sr O O O O O O Ac O O Ac O", "tags": "1100110000001101000110000111010110110110110000010000101110000101010101111222211212222121212221212122212221121111211212122121111222121111111122121111111111111111111", "positions_angstrom": [[4.322, 5.118, 15.395], [5.453, 6.065, 13.374], [2.245, 6.961, 6.192], [9.739, 0.756, 5.405], [7.646, 4.978, 12.311], [6.455, 9.713, 10.653], [4.377, 3.445, 6.973], [8.325, 4.834, 6.753], [2.793, 5.748, 7.12], [3.972, 4.904, 6.341], [1.731, 2.239, 9.043], [9.006, 8.667, 5.733], [5.954, 10.682, 14.045], [1.014, 8.869, 12.501], [6.05, 4.673, 8.981], [8.654, 1.231, 12.597], [5.438, 9.182, 6.809], [8.047, 7.608, 6.53], [8.058, 1.578, 7.176], [3.261, 2.658, 11.17], [2.86, 5.81, 10.846], [2.16, 9.079, 7.942], [0.265, 2.458, 6.981], [9.608, 6.411, 8.764], [4.755, 3.789, 8.533], [7.071, 3.982, 9.987], [5.097, 9.643, 12.946], [0.439, 9.975, 11.496], [3.973, 8.956, 6.134], [0.145, 4.393, 13.756], [6.451, 1.424, 7.053], [8.334, 2.393, 11.52], [7.728, 7.314, 13.456], [10.213, 9.863, 7.612], [0.482, 2.906, 13.216], [0.697, 3.114, 11.554], [1.187, 9.284, 5.534], [5.506, 6.019, 9.739], [7.102, 5.831, 13.624], [9.506, 5.06, 7.866], [9.455, 6.246, 10.337], [4.132, 6.396, 14.353], [5.422, 9.258, 8.452], [1.712, 4.614, 7.592], [3.032, 2.526, 6.859], [6.487, 8.022, 6.403], [5.645, 2.652, 6.341], [3.931, 6.556, 9.973], [9.346, 2.083, 6.315], [3.34, 6.514, 8.432], [2.411, 8.58, 6.406], [6.914, 4.845, 7.6], [9.677, 1.948, 13.654], [8.411, 7.38, 8.139], [0.279, 9.332, 10.036], [1.492, 0.69, 11.283], [1.837, 2.21, 10.703], [0.404, 7.352, 8.535], [8.251, 6.157, 5.816], [1.647, 2.975, 7.614], [6.047, 0.08, 6.25], [4.957, 9.373, 11.372], [5.942, 1.275, 8.586], [7.211, 3.57, 11.554], [10.173, 9.781, 5.991], [5.554, 10.498, 9.46], [8.738, 3.546, 5.832], [4.249, 0.044, 10.452], [0.667, 8.96, 8.556], [5.916, 3.026, 12.229], [4.386, 7.94, 10.872], [6.397, 9.966, 15.413], [3.716, 5.072, 18.728], [2.027, 5.358, 22.756], [9.024, 5.352, 22.762], [0.275, 1.217, 22.465], [0.28, 7.942, 23.858], [7.167, 9.426, 20.131], [4.179, 10.004, 18.172], [7.278, 6.467, 22.478], [8.951, 1.35, 18.954], [7.278, 1.218, 22.472], [5.529, 6.798, 24.289], [0.259, 3.938, 22.274], [3.776, 2.689, 23.858], [3.509, 7.288, 19.934], [2.025, 1.549, 24.275], [1.784, 2.152, 13.791], [5.524, 3.986, 24.242], [9.054, 10.317, 20.595], [2.035, 9.242, 24.221], [3.794, 9.191, 22.269], [0.271, 2.69, 23.857], [9.001, 5.126, 20.565], [3.785, 7.944, 23.857], [3.817, 2.804, 17.319], [9.031, 9.239, 24.235], [2.381, 9.926, 16.031], [2.031, 6.802, 24.281], [2.018, 3.988, 24.224], [5.53, 10.603, 22.753], [0.428, 9.424, 19.998], [9.027, 1.544, 24.282], [3.779, 1.218, 22.463], [5.535, 9.24, 24.232], [7.201, 3.802, 20.022], [3.869, 9.289, 20.1], [5.53, 5.353, 22.765], [0.059, 7.48, 19.823], [3.777, 3.656, 20.201], [4.102, 7.847, 15.04], [5.315, 6.47, 19.199], [5.521, 1.543, 24.28], [5.49, 5.046, 20.7], [2.795, 6.013, 13.563], [7.274, 2.69, 23.864], [5.716, 8.054, 20.274], [9.026, 10.603, 22.755], [0.288, 5.175, 18.598], [9.033, 6.796, 24.286], [3.784, 3.939, 22.276], [2.357, 6.597, 17.117], [3.782, 6.466, 22.473], [3.072, 4.602, 16.821], [2.068, 2.674, 19.82], [7.678, 2.805, 18.142], [9.154, 6.475, 16.957], [9.017, 3.987, 24.24], [7.272, 3.936, 22.279], [2.028, 10.608, 22.749], [5.473, 10.496, 20.64], [0.276, 6.464, 22.472], [1.807, 6.594, 19.097], [-0.072, 10.523, 18.429], [0.289, 3.753, 20.074], [8.954, 2.604, 20.484], [7.114, 5.448, 18.757], [2.119, 10.323, 20.629], [3.325, 8.477, 16.944], [1.917, 5.14, 20.648], [0.274, 9.189, 22.272], [7.282, 7.944, 23.864], [9.007, 6.43, 18.946], [7.284, 9.188, 22.274], [1.84, 1.352, 17.525], [3.92, 3.425, 13.258], [2.652, 10.317, 13.783], [7.952, 8.083, 18.846], [5.728, 1.398, 17.338], [7.218, 7.731, 16.166], [9.448, 10.498, 11.901], [7.472, 7.369, 11.016], [1.97, 8.683, 18.653], [7.357, 10.646, 18.532], [4.84, 1.29, 14.389], [5.462, 2.702, 19.732], [7.437, 5.231, 15.063], [5.169, 7.444, 17.452], [9.631, 4.262, 16.243], [10.353, 2.649, 18.26], [7.32, 0.657, 13.29], [0.898, 6.219, 12.153], [1.477, 3.679, 16.291]]}, "run_times": ["melt and quench of 2 cells with the learned potential PET-MAD, 64 runs (163 atoms): 2,123 to 6,211 s each on 4 vCPUs (AMD EPYC, Intel Xeon).", "r²SCAN relaxation, 128 runs (163 atoms): 343 to 2,501 s each on 16 vCPUs (AMD EPYC, Intel Xeon).", "HSE06 single point, 4 runs (163 atoms): 776 to 2,224 s each on 16 vCPUs (AMD EPYC, Intel Xeon)."]}